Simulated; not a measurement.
{"formula": "Cu3In2(PO4)4", "space_group": "P2_1/c", "property": "relaxed structure and formation energy", "method": {"name": "r²SCAN", "program": "dft", "known_error": "On oxides and halides in our tests, it missed measured formation enthalpies by 0.07 eV per atom and volumes by 1% on average. Its competing phases and elements may have used any of our builds. Put on one zero, their energies agreed within 0.13 meV per atom in nine of ten, but about one magnetic run in fifty ended in another state."}, "notes": ["A learned potential took the relaxation's first steps, and DFT finished it. No distortion of lower symmetry was looked for, except any that an order of spins or orbitals brings, so the crystal may be unstable against one.", "The hull is built from a list of measured and predicted phases of these elements, in the same method. Most of those were relaxed by a learned potential and then loosely by DFT, which in a few left the potential's cell as it was.", "In our tests the cohesive energies of 22 transition metals missed by 0.4 eV per atom on average, and a compound carries its elements' errors in proportion.", "A label such as Cu1 counts that element's sites, in the structure's order.", "Our list of phases has no other structure of this formula, so none was compared.", "r²SCAN can choose the wrong magnetic order, or give one to a crystal that really has none."], "caution": "Some of these results are doubtful; see the notes after them.", "structure": {"cell": {"a": 8.94, "b": 8.829, "c": 7.882, "beta": 107.78}, "sites": [["Cu", "2a", 0, 0, 0], ["Cu", "4e", 0.4053, 0.1277, 0.388], ["In", "4e", 0.2444, 0.5005, 0.2464], ["P", "4e", 0.0866, 0.1883, 0.356], ["P", "4e", 0.4011, 0.6623, 0.6589], ["O", "4e", 0.061, 0.6396, 0.1035], ["O", "4e", 0.0872, 0.1354, 0.8428], ["O", "4e", 0.1109, 0.1262, 0.1867], ["O", "4e", 0.2375, 0.1335, 0.5071], ["O", "4e", 0.268, 0.6105, 0.5003], ["O", "4e", 0.4045, 0.6622, 0.19], ["O", "4e", 0.4053, 0.5843, 0.833], ["O", "4e", 0.4366, 0.1474, 0.8805]], "relaxed_in": "r²SCAN", "before_relaxation": {"source": "a measured one from the Crystallography Open Database", "space_group": "P2_1/c", "cell": {"a": 8.907, "b": 8.827, "c": 7.882, "beta": 108.39}, "sites": [["Cu", "2a", 0, 0, 0], ["Cu", "4e", 0.4046, 0.1275, 0.3875], ["In", "4e", 0.2449, 0.5007, 0.2471], ["P", "4e", 0.0873, 0.1891, 0.3579], ["P", "4e", 0.4004, 0.6634, 0.6596], ["O", "4e", 0.0619, 0.6405, 0.1052], ["O", "4e", 0.0887, 0.135, 0.844], ["O", "4e", 0.1123, 0.1264, 0.1896], ["O", "4e", 0.2379, 0.1345, 0.5109], ["O", "4e", 0.266, 0.61, 0.5009], ["O", "4e", 0.4035, 0.6616, 0.1903], ["O", "4e", 0.4059, 0.5843, 0.8337], ["O", "4e", 0.4371, 0.1476, 0.8797]]}}, "values": {"formation_energy_eV_per_atom": -1.946, "energy_above_hull_meV_per_atom": 2, "cohesive_energy_eV_per_atom": 4.97, "band_gap_eV": 1.28, "gap_is_direct": false, "least_direct_gap_eV": 1.31, "density_g_per_cm3": 4.49, "volume_Å3_per_atom": 11.85, "magnetic_order": "antiferromagnetic", "kind_of_order_is_decided_in_this_method": true, "net_moment_μB_per_formula_unit": 0.0, "dimensions_of_bonding": 3, "is_polar": false, "nearest_neighbours_Å": {"P–O": 1.51, "Cu–O": 1.87, "In–O": 2.08}, "neighbours": {"Cu1 and Cu2": "6 O (4 at 1.87 to 2.04 and 2 at 2.36 to 2.63 Å)", "In": "6 O at 2.08 to 2.21 Å [InO₆ octahedron, angles 79 to 99°]", "P1 and P2": "4 O at 1.51 to 1.58 Å", "O1": "1 P at 1.51 Å and 1 In at 2.08 Å (P–O–In 130°)", "O2, O4, O6 and O8": "1 P at 1.56 to 1.58 Å, 1 Cu at 2.00 to 2.04 Å and 1 In at 2.16 to 2.21 Å", "O3 and O7": "1 P at 1.52 to 1.53 Å and 2 Cu (1 at 1.87 to 1.92 and 1 at 2.36 to 2.63 Å)", "O5": "1 P at 1.51 Å, 1 In at 2.18 Å (P–O–In 137°) and 1 Cu at 2.59 Å"}, "shortest_distances_of_other_pairs_Å": {"Cu–P": 2.64, "Cu–Cu": 3.04, "Cu–In": 3.38}, "lowest_mixture_of_other_formulas": [{"formula": "Cu3(PO4)2", "space_group": "P-1", "share_of_atoms": 0.52, "formation_energy_eV_per_atom": -1.667, "structure_is_from": "the Materials Project"}, {"formula": "InPO4", "space_group": "Cmcm", "share_of_atoms": 0.48, "formation_energy_eV_per_atom": -2.253, "structure_is_from": "the Materials Project"}], "energy_above_that_mixture_meV_per_atom": 2}, "measured": ["Measured at an unlisted temperature: a = 8.907 Å, b = 8.827 Å, c = 7.882 Å and β = 108.39° (Gruß and Glaum, Zeitschrift für anorganische und allgemeine Chemie 627, 1377, 2001; COD 1534789). The relaxed volume is 0.7% larger. In the measured cell, the relaxed fractional coordinates put every atom within 0.03 Å of its measured place.", "Measured: density 4.519 g/cm³ (monoclinic, calculated from X-ray cell).", "Measured: volume 11.76 Å³/atom (diffraction)."], "notes_on_the_results": {"notes": ["Through its 6 O, Cu1 shares edges with 2 In, and corners with 2 Cu (Cu–O–Cu 132°) and 6 P. Through its 6 O, Cu2 shares edges with 1 Cu and 2 P, and corners with 1 Cu (Cu–O–Cu 132°), 3 In and 2 P. Through its 6 O, In shares an edge with 1 Cu, and corners with 3 Cu and 6 P. Through its 4 O, P1 shares an edge with 1 Cu, and corners with 2 Cu and 3 In. Through its 4 O, P2 shares an edge with 1 Cu, and corners with 3 Cu and 3 In.", "The formation energy is relative to fcc Cu, tetragonal In, black P (measured enthalpies usually start from red P or else from white P, which lies higher) and O₂ molecules.", "The relaxed crystal is itself among the listed phases, one from the Materials Project, and the Materials Project or the COD lists a sample in its space group.", "The band gap is indirect, from Γ to the zone-boundary point k = (0, 0.5, 0.5). The least direct gap lies at Γ. Here k is in the reciprocal axes of the conventional cell.", "Without a U, the gap in r²SCAN of a compound with moments on an open d shell can be several times too narrow."]}, "run_times": {"relaxation_and_ground_state": ["The learned potential PET-MAD, first guess at the structure, which DFT may not use (50 atoms): 19 s on 4 vCPUs (AMD EPYC).", "r²SCAN single point, 23 runs (spin-polarised): from 13 s (50 atoms, 12 k-points, light settings) to 2.0 min (50 atoms, 72 k-points) on 16 vCPUs, summing to 10 min.", "r²SCAN single point (50 atoms, 12 k-points, light settings): 18 s on 4 vCPUs (AMD EPYC).", "r²SCAN relaxation (50 atoms, 36 k-points, spin-polarised, 6 steps): 53 s on 16 vCPUs (AMD EPYC).", "r²SCAN single point with band energies, 2 runs (50 atoms, 72 k-points, spin-polarised): 81 s (bands at 29 k-points) and 2.2 min (bands at 95 k-points) on 16 vCPUs (AMD EPYC).", "Together these used 3.9 vCPU-hours."]}}